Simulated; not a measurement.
{"formula": "NaTl2TiCl6", "space_group": "P-1", "property": "electric field gradients and quadrupole couplings", "method": {"name": "r²SCAN+U+rVV10 (U = 1.4 eV on Ti)", "program": "dft", "known_error": "In our tests on 74 crystals, none a known magnet or with a U, 83 quadrupole couplings lay typically 10% from the measured ones, but small ones can be far off, and in four salts with nearly degenerate d orbitals Fe's Mössbauer splittings were mostly 1.6 to 3 times too large."}, "notes": ["The gradients are for atoms at rest. Vzz is the tensor's principal value of largest size. A coupling is the size of eQVzz/h, for the isotope's tabulated quadrupole moment Q (Stone, IAEA, INDC(NDS)-0833, 2021). A site's number counts its element's sites in the structure's order.", "Spin–orbit coupling is left out, which can move the gradients at and beside Tl. In our tests it moved some heavy elements' by next to nothing, and Bi's in Bi₂Se₃ by over half.", "We haven't compared a gradient at Tl with measurement, so the known error doesn't cover it.", "The gradients are those of the magnetic state, whose order, uneven filling of the orbitals or slight distortion can give a site a gradient or an asymmetry that the structure's symmetry forbids. Where it makes a site's atoms differ, the largest is given. An NQR line leaves out the hyperfine field of that order, which would split it.", "The remaining notes are on the crystal's structure and ground state.", "In our tests on five chlorides and bromides, the gap in r²SCAN with a U was up to 1.5 eV too narrow.", "r²SCAN+U+rVV10 can choose the wrong magnetic order, or give one to a crystal that really has none.", "A U can give moments to a compound with one d electron that really has none, as it does the metal SrVO₃, and VO₂, whose ions really pair.", "With a U, an order of the d orbitals can distort a crystal far more than it really does."], "caution": "The crystal's structure or ground state is in some doubt; see the notes after the results.", "values": {"sites": {"Na": {"Vzz_1e21_V_per_m2": 0.22, "asymmetry": 0.13, "isotope": "23Na", "quadrupole_coupling_size_MHz": 0.561, "highest_NQR_line_MHz": 0.281}, "Tl": {"Vzz_1e21_V_per_m2": -4.58, "asymmetry": 0.05}, "Ti": {"Vzz_1e21_V_per_m2": 8.56, "asymmetry": 0.19, "isotope": "49Ti", "quadrupole_coupling_size_MHz": 51.1, "highest_NQR_line_MHz": 10.9}, "Cl1": {"Vzz_1e21_V_per_m2": 6.4, "asymmetry": 0.05, "Vzz_axis": "towards a neighbouring Ti", "isotope": "35Cl", "quadrupole_coupling_size_MHz": 12.6, "highest_NQR_line_MHz": 6.33}, "Cl2": {"Vzz_1e21_V_per_m2": 6.12, "asymmetry": 0.33, "Vzz_axis": "along its bonds to Na and Ti", "isotope": "35Cl", "quadrupole_coupling_size_MHz": 12.1, "highest_NQR_line_MHz": 6.15}, "Cl3": {"Vzz_1e21_V_per_m2": 6.42, "asymmetry": 0.07, "Vzz_axis": "towards a neighbouring Ti", "isotope": "35Cl", "quadrupole_coupling_size_MHz": 12.7, "highest_NQR_line_MHz": 6.34}}}, "structure": {"cell": {"a": 6.991, "b": 7.078, "c": 7.136, "alpha": 119.44, "beta": 118.7, "gamma": 90.02}, "sites": [["Na", "1a", 0, 0, 0], ["Tl", "2i", 0.2526, 0.7423, 0.5003], ["Ti", "1e", 0.5, 0.5, 0], ["Cl", "2i", 0.2027, 0.3076, 0.9848], ["Cl", "2i", 0.269, 0.2826, 0.5263], ["Cl", "2i", 0.3248, 0.7971, 0.0156]], "relaxed_in": "r²SCAN+U+rVV10 (U = 1.4 eV on Ti)", "starting_structure": "a calculated one from the Alexandria database"}, "ground_state": {"method": "r²SCAN+U+rVV10", "program": "dft", "energy_above_hull_meV_per_atom": 0, "magnetic_order": "antiferromagnetic", "kind_of_order_is_decided_in_this_method": false}, "notes_on_the_results": {"notes": ["By Löwdin's projections, Cl1's p orbital along the axis of Vzz holds 1.78 electrons, and the two across it 1.87 each on average; Cl2's p orbital along the axis of Vzz holds 1.79 electrons, and the two across it 1.87 each on average; Cl3's p orbital along the axis of Vzz holds 1.78 electrons, and the two across it 1.87 each on average. These counts move charge from anions to cations, so they compare only between sites with like neighbours, and to about 0.03 electron. In our tests an imbalance of under 0.2 electron followed the gradient poorly.", "The remaining notes are on the crystal's structure and ground state.", "The crystal's relaxation began in space group R-3 with 10 atoms in the primitive cell, and didn't keep that symmetry.", "The magnetic order is undecided, since the lowest states are too close to rank with confidence.", "The gap depends on the order: in r²SCAN+U+rVV10 and on the same k-points, another state, with a net moment of 1.0 μB per formula unit, has a gap that is 0.07 eV narrower.", "The electrons with a U may settle in several states, and this is the lowest that a search found in this cell."]}, "run_times": {"this_property": ["r²SCAN+U+rVV10 single point with electric field gradients (20 atoms, 90 k-points, spin-polarised): 51 s on 16 vCPUs (Intel Xeon).", "r²SCAN+U+rVV10 single point (20 atoms, 90 k-points, spin-polarised): 96 s on 16 vCPUs (Intel Xeon).", "Together these used 39 vCPU-minutes."]}}